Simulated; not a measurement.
{"formula": "La5Co2Sb", "space_group": "I4/mcm", "property": "magnetic ground state among collinear orders", "method": {"name": "r²SCAN", "program": "dft", "known_error": "On metals of V to Ni other than oxides and halides in our tests, it told rightly whether a magnet has a net moment or is an antiferromagnet in 82 of 96, made strong magnets' net moments 14% too large on average, and gave moments to 13 of 22 that have no magnetic order. Its competing phases and elements may have used any of our builds. Put on one zero, their energies agreed within 0.13 meV per atom in nine of ten, but about one magnetic run in fifty ended in another state."}, "notes": ["The moments are spins alone, and a site's is that within a sphere whose radius is about 0.4 of its atom's shortest bond.", "A label such as La2 counts that element's sites, in the structure's order.", "The values with spin–orbit coupling rest on a further run, with no atom moved and the spins started along c. All the others leave it out.", "r²SCAN puts the magnetic metals Cr, Fe and Co too low in energy beside many of their compounds, so one that has been made can seem unstable, most of all where that element is among its competing phases.", "Plain r²SCAN's moments in the antiferromagnetic metals that we tested were about right where the measured ones are large, but 1 to 2 μB too high where those are about 2 μB or less. Plain r²SCAN also gives moments, small or large, to many metals that have no magnetic order."], "caution": "Some of these results are doubtful; see the notes after them.", "values": {"magnetic_order": "antiferromagnetic", "kind_of_order_is_decided_in_this_method": true, "net_moment_μB_per_formula_unit": 0.0, "site_moments_μB": {"La2": [0.24, -0.24, 0.06, -0.06], "Co": [1.2, -1.2]}, "with_spin_orbit": {"sizes_of_spin_moments_μB": {"La": {"from": 0.0, "to": 0.24}, "Co": 1.19}}, "without_it_on_the_same_k_points": {"sizes_of_spin_moments_μB": {"La": {"from": 0.0, "to": 0.24}, "Co": 1.2}}, "list_of_orders": [{"order": "the ground state's order (spins opposed in none of the Co–Co pairs at 3.26 Å, half at 4.35 Å, all at 7.32 Å and half at 7.35 Å)", "energy_meV_per_magnetic_atom": -70}, {"order": "spins opposed in none of the Co–Co pairs at 3.26 Å, half at 4.35 Å, none at 7.32 Å and half at 7.35 Å", "energy_meV_per_magnetic_atom": -50}, {"order": "spins opposed in none of the Co–Co pairs at 3.26 Å, all at 4.35 Å, none at 7.32 Å and all at 7.35 Å", "energy_meV_per_magnetic_atom": -46}, {"order": "spins opposed in none of the Co–Co pairs at 3.26 Å, all at 4.35 Å, all at 7.32 Å and none at 7.35 Å", "energy_meV_per_magnetic_atom": -33}, {"order": "spins opposed in all of the Co–Co pairs at 3.26 Å, half at 4.35 Å, half at 7.32 Å and all at 7.35 Å", "energy_meV_per_magnetic_atom": -22}, {"order": "parallel spins on Co (0.7 μB on Co)", "energy_meV_per_magnetic_atom": 0}]}, "structure": {"cell": {"a": 8.123, "c": 13.862}, "sites": [["La", "4c", 0, 0, 0], ["La", "16l", 0.1591, 0.6591, 0.1318], ["Co", "8h", 0.3568, 0.8568, 0], ["Sb", "4a", 0, 0, 0.25]], "relaxed_in": "r²SCAN", "starting_structure": "a calculated one, made by putting other elements into a structure from the Materials Project or the Crystallography Open Database and relaxing it with the learned potential PET-OMat"}, "ground_state": {"method": "r²SCAN", "program": "dft", "energy_above_hull_meV_per_atom": 78}, "notes_on_the_results": {"notes": ["By their coarse meshes of k-points, the list's energies can be several meV off.", "Spins are parallel out to 3.29 Å, and opposed in half of the Co–Co pairs at 4.42 Å and in all at 6.25 Å. The spins form alternating (110) layers, 1.6 to 2.5 Å apart.", "This is the lowest state found from 12 collinear starts. The list's distances and energies, per Co, are from rougher runs with fewer k-points, on the structure relaxed from parallel spins. With the two compared states relaxed and with the full k-points, this state lies 89 meV per Co below the state whose large Co spins are parallel. The list leaves out further states, from −21 up.", "In its magnetic order, a distortion strains the crystal by up to 0.2% and shifts atoms by up to 0.04 Å, which is averaged out in the structure that is given."]}}